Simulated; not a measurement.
{"formula": "LaRu4P12", "space_group": "Im-3", "property": "the elastic constants, and the bulk, shear and Young's moduli", "method": {"name": "small strains, starting from the crystal as relaxed in MS2", "program": "VASP 6.6.1", "run_in": "MS2", "as_run": ["VASP strained the relaxed crystal, in MS2."], "in_general": "The cell is strained slightly along each independent direction, its atoms are relaxed, and the elastic constants are read from the stresses, in the ground state's own method and magnetic order. The moduli are Hill's means for a dense polycrystal at 0 K. They say how a perfect crystal gives at first, and nothing of when it yields or breaks. Our DFT code, VASP or ABINIT gives the forces and stresses, and our own scripts fit the constants to them. Outside our DFT code they also relax the atoms, and they correct VASP's stress for its cutoff."}, "notes": ["VASP strained the relaxed crystal, in MS2."], "structure": {"cell": {"a": 8.059}, "sites": [["La", "2a", 0, 0, 0], ["Ru", "8c", 0.25, 0.25, 0.25], ["P", "24g", 0, 0.1418, 0.3597]], "relaxed_in": "MS2", "starting_structure": "a calculated one from the Materials Project"}, "values": {"bulk_modulus_in_GPa": 176, "shear_modulus_in_GPa": 107, "Young's_modulus_in_GPa": 268}, "notes_on_the_results": {"notes": ["Elastic constants in GPa (atoms relaxed under strains of about 2%): C₁₁ = 312, C₁₂ = 108, C₄₄ = 111.", "A polycrystal, by Hill's mean: bulk modulus 176 GPa, shear modulus 107 GPa, Young's modulus 268 GPa, Poisson's ratio 0.25."]}, "run_times": {"this_calculation": ["The learned potential PET-OMat, finite-difference Hessian to precondition DFT's relaxation, 2 runs (17 atoms): 11 s each on 4 vCPUs (AMD EPYC).", "VASP, MS2 relaxation in a fixed cell for the elastic constants, 2 runs (17 atoms, 9×9×9 k-mesh, 3 steps): 23 to 27 min each on 32 vCPUs (AMD EPYC).", "Together these used 26 vCPU-hours."]}}